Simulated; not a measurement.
{"film": "amorphous In–Ga–Zn oxide (In:Ga:Zn = 10:1:1)", "defect": "one H in an oxygen vacancy", "method": "Plane-wave PAW DFT in VASP 6.6.1, with the potentials In_d, Ga_d_GW, Zn, O and H, at 450 eV, in a periodic amorphous cell of about 72 metal atoms, made self-consistent at the one k-point (¼, ¼, ¼). Each run begins with a rough one in PBEsol, which in a charged cell gives a BRMIX warning, as it starts from neutral atoms. Every run is a single point at a structure that r²SCAN relaxed in our DFT code, in a cell that a learned potential had quenched. A defect's structure is a minimum from a search about one site. It needn't be the lowest there, nor its charge the stable one. The cell has one defect for about 100 O, and a uniform background cancels any charge. Its O are matched to the perfect film's by the least movement, which also names any vacant site, and a distance from the defect is from the nearest of that site and its H. r²SCAN and LAK are meta-GGAs, and HSE06 is a screened hybrid. A shift is a core electron's binding energy, as XPS sees it, less its element's mean in the perfect cell. An initial-state shift has no hole, and is that of the depth of r²SCAN's 1s level, for the metals too. A shift with the hole comes from the cost in total energy of taking an electron from one atom's O 1s, In 3d, Ga 2p or Zn 2p shell and out of the cell, while the valence electrons relax, without spin, and the atoms and the other core electrons are held. That cost less the 1s level's depth is set against its mean over eight O, or two atoms of that metal, drawn at random from the perfect cell, and the difference is added to the initial-state shift. A defect's cell is aligned with the perfect one on the levels of the half of the atoms that lie furthest from the defect. The atoms described are any hydroxyl's O, the nearest metal to any H on metal and, where electrons are trapped, the nearby metal or pair of metals whose spheres gain most s electrons in r²SCAN. Beside an H, those must also match the metals that hold the electrons in our DFT code. If that leaves no O or no metal, the most changed one is added, which is that within 4 Å whose 1s level the defect moves most, up or down. In, Ga and Zn count as bonded to O within 2.65, 2.35 and 2.5 Å, and to H within 2.45, 2.2 and 2.25, and H to O within 1.3.", "film's_making": "The film is modelled by 7 cubic, periodic and stoichiometric cells of 177 atoms, with no surface and no hydrogen of their own. A learned potential cooled each from a melt, at 30 K/ps from 1,900 to 700 K, at no pressure. Most compositions were cooled more slowly, but those like this one then tend to crystallise. 1 more of this film's cells was dropped for beginning to crystallise. r²SCAN relaxed the cells to zero pressure, though a cube keeps a shear stress of about 1 GPa, and aged them: it put a vacancy (neutral, and +2) or a proton at each O, or a hydride beside each metal atom, relaxed, undid that and relaxed again, and kept any form that was over 0.04 eV lower with no O–O or metal–metal bond. A wider search can still find lower ones. A sputtered or ALD film isn't made so, and its structure may differ.", "known_errors": "An initial-state shift can have the wrong sign beside a defect: in our first 450 or so defects, r²SCAN's hole added 0.4 to 1.0 eV at a hydroxyl, and took 0.3 to 1.0 eV from a metal with trapped electrons, 0.2 ± 0.1 from a hydride's metal and 0.1 ± 0.2 from an O beside a vacancy. Beside a charged defect that was alone, with no free carriers, the shifts would be roughly 0.2 eV higher for each positive charge and lower for each negative one, which can be 100% of them, and that isn't added. The few drawn atoms leave the zero of the shifts with a hole unsure by about 0.04 eV, or 8% of a shift of 0.5 eV. In five defects' cells, a cutoff of 600 eV or four k-points moved r²SCAN's shifts by at most 0.01 eV, or 2% of their mean size. Between gases, such shifts were within about 5% of those of PySCF with all electrons, though each metal had only two or three gases. No larger cell was tried, and no second code has repeated a film.", "lab_check": "Against hydroxyls' measured O 1s shifts in eight crystalline hydroxides and oxyhydroxides, r²SCAN's were 14% (0.16 eV) off on average, mostly too small, which passes our bar of 25%. LAK's and HSE06's were 12% off. In amorphous InGaZnO₄, ZnGa₂O₄ and ZnAl₂O₄, seven separations of O 1s from a metal's line, less the same in that metal's own oxide, were 92% (0.23 eV) off in r²SCAN, which misses that bar, though the sources themselves scatter by 0.1 to 0.3 eV. The shifts of metal–metal bonds in GaSe and InSe had the right sign and were 33% too small, but are too few for a test. No shift at a vacancy or a hydride was checked.", "series": "XPS shifts: single H atoms in oxygen vacancies in amorphous In–Ga–Zn oxide (In:Ga:Zn = 10:1:1)", "cell": {"name": "cell 4, site 117, from a later search", "atoms_with_no_defect": "In60 Ga6 Zn6 O105", "side_Å": 13.36, "film's_density_g/cm³": 6.57}, "charge": "−1", "hydrogen_is": "H on metal", "metals_about_the_vacant_site_in_the_perfect_film": "In3", "atoms_within_4_Å_of_the_defect_or_described_below,_by_their_numbers_in_this_cell,_xyz_in_Å": "the vacant site: -0.08 -2.04 0.97; H 176: 0.00 0.00 0.00; In 59: -0.90 -1.09 1.74; In 33: 1.29 -1.07 -0.53; In 51: 0.70 -3.47 1.97; O 173: -2.26 -0.72 0.17; O 89: 1.97 -3.01 0.14; O 103: 2.33 -0.16 1.21; O 156: -0.22 0.78 2.53; O 166: 0.71 1.64 -2.07; O 79: -0.10 -2.08 -1.87; Ga 65: 1.54 1.26 2.07; O 93: 0.06 -4.96 0.40; In 44: -2.13 -2.02 -1.40; O 112: -2.49 -1.61 3.05; O 83: -0.75 3.13 0.33; O 98: -0.91 -4.24 3.30; In 15: 1.16 3.15 -0.57; In 10: 1.03 -4.35 -1.38; O 74: 3.06 -0.64 -1.59; O 150: -2.70 -3.83 -0.70; O 128: 1.84 2.99 1.48; Ga 63: -0.68 2.04 -3.16; O 87: -2.07 0.79 -3.11; Ga 61: -2.10 -3.12 4.04; O 170: 3.07 2.12 -0.97", "about_this_form": ["A wider search in r²SCAN has since found a lower form at this site and charge.", "In r²SCAN this form's highest filled level lies over the conduction edge or within 0.3 eV of it, so in a larger cell the band may take its electrons.", "Its H is bonded as at charge +1, and metals nearby trap the two further electrons. Except in Ga-rich films with no In, such forms nearly always lie over their site's form at +1 in HSE06, even with the Fermi level at the conduction edge."], "atoms": [{"line": "O 1s of atom 156", "is": "the most changed O within 4 Å", "neighbours_(and_how_many_O_each_metal_has)": "Ga at 1.88 Å (4 O), In at 2.05 Å (5 O), In at 2.14 Å (3 O)", "from_the_defect_Å": 2.66, "in_the_perfect_film": "Ga at 1.88 Å (4 O), In at 2.06 Å (4 O), In at 2.07 Å (5 O)", "moved_from_there_Å": 0.19, "initial-state_shift_in_r²SCAN_eV": 0.44, "of_which_the_change_from_the_perfect_film_eV": -0.41, "shift_with_the_hole_eV": {"r²SCAN": 0.56, "LAK": 0.54, "HSE06": 0.6}}, {"line": "In 3d of atom 33", "is": "the nearest metal to an H on metal", "neighbours": "O at 2.11, 2.16, 2.18 and 2.22 Å; H at 1.76 Å; nearest metal In at 3.09 Å", "from_the_defect_Å": 1.76, "in_the_perfect_film": "O at 2.05, 2.11, 2.14, 2.14 and 2.15 Å; nearest metal In at 3.06 Å", "moved_from_there_Å": 0.29, "initial-state_shift_in_r²SCAN_eV": 0.03, "of_which_the_change_from_the_perfect_film_eV": 0.21, "shift_with_the_hole_eV": {"r²SCAN": -0.17, "LAK": -0.19, "HSE06": -0.21}}, {"line": "In 3d of atom 51", "is": "a metal with a share of the trapped electrons", "neighbours": "O at 2.16, 2.22, 2.26 and 2.28 Å; nearest metal In at 2.87 Å", "from_the_defect_Å": 1.91, "in_the_perfect_film": "O at 2.12, 2.16, 2.16, 2.21, 2.25 and 2.40 Å; nearest metal In at 3.33 Å", "moved_from_there_Å": 0.32, "s_electrons_gained_in_r²SCAN": 0.14, "initial-state_shift_in_r²SCAN_eV": 0.34, "of_which_the_change_from_the_perfect_film_eV": 0.4, "shift_with_the_hole_eV": {"r²SCAN": -0.14, "LAK": -0.14, "HSE06": -0.16}}, {"line": "In 3d of atom 59", "is": "a metal with a share of the trapped electrons", "neighbours": "O at 2.11, 2.12 and 2.14 Å; H at 2.25 Å; nearest metal In at 2.87 Å", "from_the_defect_Å": 1.47, "in_the_perfect_film": "O at 2.01, 2.03, 2.04 and 2.06 Å; nearest metal In at 3.39 Å", "moved_from_there_Å": 0.63, "s_electrons_gained_in_r²SCAN": 0.09, "initial-state_shift_in_r²SCAN_eV": 0.29, "of_which_the_change_from_the_perfect_film_eV": 0.18, "shift_with_the_hole_eV": {"r²SCAN": -0.22, "LAK": -0.28, "HSE06": -0.23}}], "other_atoms_within_4_Å": {"columns": "the atom (and its neighbours), its distance from the defect in Å, its initial-state shift in r²SCAN, and the change in that from the perfect film, in eV", "rows": ["O 173 (In3) 2.38 -0.04 -0.30", "O 89 (In3Zn) 2.41 0.14 0.08", "O 103 (In2Ga) 2.63 -0.31 -0.35", "O 166 (In2Ga) 2.73 -0.25 -0.05", "O 79 (In4, was In3) 2.80 0.05 0.05", "Ga 65 (4 O) 2.87 0.18 -0.12", "O 93 (In4) 2.98 0.16 0.10", "In 44 (5 O, was 4 O) 3.14 -0.21 -0.13", "O 112 (In2Ga) 3.21 -0.15 -0.30", "O 83 (In3) 3.23 -0.46 0.00", "O 98 (In2Ga) 3.31 -0.24 -0.14", "In 15 (5 O) 3.40 -0.09 -0.09", "In 10 (6 O, was 5 O) 3.48 0.03 -0.04", "O 74 (In4) 3.51 0.06 0.07", "O 150 (In2Zn) 3.59 -0.64 -0.14", "O 128 (InGa2) 3.81 -0.01 -0.08", "Ga 63 (4 O) 3.82 0.14 0.05", "O 87 (InGaZn) 3.82 0.57 0.17", "Ga 61 (4 O) 3.83 -0.26 -0.06", "O 170 (In3, was In4) 3.85 -0.35 -0.04"]}, "initial-state_shifts_in_r²SCAN_of_the_cell's_104_O": {"mean_change_from_the_perfect_film_of_the_15_within_4_Å_eV": -0.09, "greatest_eV": {"here": 0.65, "at_the_same_sites_in_the_perfect_film": 0.85}, "number_over_+0.8_eV": {"here": 0, "at_the_same_sites_in_the_perfect_film": 1}}, "rough_addition_to_the_shifts_beside_the_defect_if_it_were_alone,_with_no_background_or_free_carriers,_as_a_point_charge_in_the_film's_calculated_static_permittivity_eV": -0.17, "mean_seconds_for_one_hole_on_16_vCPUs,_with_the_last_two_starting_from_r²SCAN's_orbitals": {"the start in PBEsol": 272, "r²SCAN": 417, "LAK": 520, "HSE06": 3030}, "run_times": ["r²SCAN ground state, with core levels and field gradients, in VASP, 2 runs (177 atoms): 661 to 678 s each on 16 vCPUs (AMD EPYC, Intel Xeon).", "single points with a core hole in r²SCAN, then LAK, then HSE06, in VASP, 4 runs (177 atoms): 3,502 to 5,390 s each on 16 vCPUs (AMD EPYC).", "LAK ground state, with core levels and field gradients, in VASP (177 atoms): 625 s on 16 vCPUs (Intel Xeon).", "HSE06 ground state, with core levels and field gradients, in VASP (177 atoms): 2,464 s on 16 vCPUs (AMD EPYC)."]}